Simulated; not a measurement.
{"formula": "C20H22B2N2O14", "space_group": "P-1", "property": "relaxed structure and formation energy", "method": {"name": "r²SCAN+rVV10", "program": "dft", "known_error": "On molecular and organic crystals with hydrogen in our tests, none with a Hubbard U, it put 14 formation energies 0.1 eV per atom below their measured enthalpies, and made volumes 5% too small, on average. Its competing phases and elements may have used any of our builds. Put on one zero, their energies agreed within 0.13 meV per atom in nine of ten, but about one magnetic run in fifty ended in another state."}, "notes": ["The hull is built from a list of measured and predicted phases of these elements, in the same method. Most of those were relaxed by a learned potential and then loosely by DFT, which in a few left the potential's cell as it was.", "The formation energy leaves out zero-point energy, which matters with so much hydrogen, and in our tests those of compounds rich in N–H bonds lay 0.06 to 0.19 eV per atom below their measured enthalpies.", "The cohesive energy is relative to free atoms, and not to free molecules.", "An organic compound can lie far above the hull and still keep, since its bonds change only over high barriers.", "The groups are judged by their atoms' distances, and leave out bonds to metals.", "A label such as C1 counts that element's sites, in the structure's order.", "The formation energy is relative to graphite, H₂ molecules, α-rhombohedral B, O₂ molecules and N₂ molecules.", "Our list of phases has no other structure of this formula, so none was compared.", "In a crystal of molecules, the gap in r²SCAN+rVV10 was typically 35 to 45% narrower than by G₀W₀ in our tests."], "values": {"formation_energy_eV_per_atom": -0.639, "energy_above_hull_meV_per_atom": 185, "cohesive_energy_eV_per_atom": 5.1, "band_gap_eV": 2.92, "gap_is_direct": false, "least_direct_gap_eV": 3.06, "density_g_per_cm3": 1.7, "volume_Å3_per_atom": 8.72, "magnetic_order": "none", "covalent_groups_of_non_metals_per_formula_unit": {"C5H7BNO2": 2, "C10H4O8": 1, "H2O": 2}, "dimensions_of_bonding": 0, "is_polar": false, "nearest_neighbours_Å": {"H–O": 0.97, "H–N": 1.06, "C–H": 1.08, "C–O": 1.23, "B–O": 1.36, "C–C": 1.38}, "neighbours": {"C1 and C4": "1 H at 1.08 Å, 1 N at 1.34 Å and 1 C at 1.38 Å (N–C–C 120°)", "C2, C3 and C7": "1 H at 1.08 Å and 2 C at 1.38 to 1.40 Å (C–C–C 120 to 125°)", "C5 and C6": "3 C at 1.39 to 1.52 Å", "C8": "2 C at 1.40 Å (118° apart) and 1 B at 1.58 Å", "C9 and C10": "2 O at 1.23 to 1.29 Å (120 to 122° apart) and 1 C at 1.52 Å", "H1, H2, H3, H4 and H6": "1 C at 1.08 Å", "H5": "1 N at 1.06 Å, facing 1 O at 1.60 Å (N–H···O 166°)", "H7": "2 O at 1.11 and 1.26 Å (179° apart)", "H8 and H10": "1 O at 0.97 to 0.98 Å, facing 1 O at 1.81 to 1.93 Å (O–H···O 170 to 177°)", "H9 and H11": "1 O at 0.98 to 0.99 Å, facing 1 O at 1.69 to 1.74 Å (O–H···O 174 to 179°)", "B": "2 O at 1.36 Å (125° apart) and 1 C at 1.58 Å", "O1 and O2": "1 C at 1.23 Å", "O3 and O7": "1 H at 0.98 to 0.99 Å and 1 B at 1.36 Å", "O4": "1 H at 1.11 Å and 1 C at 1.29 Å", "O5": "1 H at 1.26 Å and 1 C at 1.29 Å", "O6": "2 H at 0.97 and 0.98 Å (105° apart)", "N": "1 H at 1.06 Å and 2 C at 1.34 Å (C–N–C 122°)"}, "lowest_mixture_of_other_formulas": [{"formula": "C", "share_of_atoms": 0.308}, {"formula": "H2O", "space_group": "R-3", "share_of_atoms": 0.275, "formation_energy_eV_per_atom": -1.067, "structure_is_from": "the Materials Project"}, {"formula": "NH4HCO3", "space_group": "Pccn", "share_of_atoms": 0.25, "formation_energy_eV_per_atom": -0.965, "structure_is_from": "the Materials Project"}, {"formula": "NH4B3O5", "space_group": "C2/c", "share_of_atoms": 0.108, "formation_energy_eV_per_atom": -1.793, "structure_is_from": "the Materials Project"}, {"formula": "H3BO3", "space_group": "P3_2", "share_of_atoms": 0.058, "formation_energy_eV_per_atom": -1.633, "structure_is_from": "the Materials Project"}], "energy_above_that_mixture_meV_per_atom": 185}, "structure": {"cell": {"a": 3.545, "b": 10.158, "c": 15.127, "alpha": 103.14, "beta": 90.65, "gamma": 99.06}, "sites": [["C", "2i", 0.0014, 0.0345, 0.3202], ["C", "2i", 0.0167, 0.6304, 0.0495], ["C", "2i", 0.0527, 0.3071, 0.4037], ["C", "2i", 0.0913, 0.7435, 0.6845], ["C", "2i", 0.1126, 0.399, 0.0414], ["C", "2i", 0.129, 0.5352, 0.0933], ["C", "2i", 0.1494, 0.0807, 0.4087], ["C", "2i", 0.1756, 0.2188, 0.4526], ["C", "2i", 0.2245, 0.2762, 0.0702], ["C", "2i", 0.2551, 0.5945, 0.1929], ["H", "2i", 0.0281, 0.0712, 0.7177], ["H", "2i", 0.0324, 0.7345, 0.089], ["H", "2i", 0.0672, 0.4152, 0.4339], ["H", "2i", 0.1922, 0.6813, 0.7258], ["H", "2i", 0.2455, 0.9173, 0.79], ["H", "2i", 0.2445, 0.0076, 0.4423], ["H", "2i", 0.3875, 0.3969, 0.191], ["H", "2i", 0.3742, 0.0517, 0.0875], ["H", "2i", 0.4098, 0.4366, 0.6556], ["H", "2i", 0.3865, 0.065, 0.9213], ["H", "2i", 0.4073, 0.7677, 0.3404], ["B", "2i", 0.3334, 0.2765, 0.5547], ["O", "2i", 0.1729, 0.163, 0.0169], ["O", "2i", 0.228, 0.7147, 0.2278], ["O", "2i", 0.2974, 0.4079, 0.5932], ["O", "2i", 0.3792, 0.2911, 0.1505], ["O", "2i", 0.3884, 0.5167, 0.2375], ["O", "2i", 0.4901, -0.0021, 0.1229], ["O", "2i", 0.4962, 0.1923, 0.596], ["N", "2i", 0.1146, 0.8771, 0.7237]], "relaxed_in": "r²SCAN+rVV10", "before_relaxation": {"source": "a measured one from the Crystallography Open Database", "space_group": "P-1", "cell": {"a": 3.656, "b": 10.3, "c": 15.328, "alpha": 103.39, "beta": 92.25, "gamma": 98.57}, "sites": [["C", "2i", 0.0079, 0.0325, 0.3209], ["C", "2i", 0.0095, 0.6286, 0.0497], ["C", "2i", 0.0495, 0.3027, 0.4023], ["C", "2i", 0.0967, 0.75, 0.6852], ["C", "2i", 0.1181, 0.4014, 0.0412], ["C", "2i", 0.1269, 0.5354, 0.0929], ["C", "2i", 0.1566, 0.0814, 0.409], ["C", "2i", 0.1778, 0.2178, 0.4519], ["C", "2i", 0.2342, 0.2796, 0.07], ["C", "2i", 0.2519, 0.5947, 0.1926], ["H", "2i", 0.0072, 0.0605, 0.708], ["H", "2i", 0.0166, 0.7185, 0.0842], ["H", "2i", 0.0631, 0.3964, 0.429], ["H", "2i", 0.1849, 0.6925, 0.7187], ["H", "2i", 0.222, 0.913, 0.7751], ["H", "2i", 0.2449, 0.0216, 0.4406], ["H", "2i", 0.378, 0.404, 0.195], ["H", "2i", 0.395, 0.048, 0.0928], ["H", "2i", 0.401, 0.429, 0.6442], ["H", "2i", 0.419, 0.059, 0.9141], ["H", "2i", 0.422, 0.769, 0.3518], ["B", "2i", 0.3395, 0.277, 0.5538], ["O", "2i", 0.2031, 0.1707, 0.0157], ["O", "2i", 0.2347, 0.7138, 0.2268], ["O", "2i", 0.3071, 0.4068, 0.5909], ["O", "2i", 0.369, 0.2941, 0.1515], ["O", "2i", 0.3732, 0.5176, 0.2383], ["O", "2i", 0.4935, 0.0007, 0.1221], ["O", "2i", 0.4969, 0.1935, 0.5948], ["N", "2i", 0.1146, 0.8821, 0.7233]]}}, "measured": ["Measured at 100 K: a = 3.656 Å, b = 10.300 Å, c = 15.328 Å, α = 103.39°, β = 92.25° and γ = 98.57° (Campos et al., CrystEngComm, 2017; COD 7228388). The relaxed volume is 5.5% smaller. In the measured cell, the relaxed fractional coordinates put every atom but H within 0.14 Å of its measured place, and every H within 0.24 Å. A measured place of H is often rough, above all where it was found with X-rays, which hardly see H and put it too near the atom that it is bonded to."], "notes_on_the_results": {"notes": ["DFT reaches this structure both by itself and after a learned potential has taken the relaxation's first steps. No distortion of lower symmetry was looked for, except any that an order of spins or orbitals brings, so the crystal may be unstable against one.", "Its volume ends 5% smaller than in the measured structure from which it began. The calculation leaves out thermal and zero-point expansion.", "The strongest bonds, judged by their lengths, form separate C₁₀H₄O₈, C₅H₇BO₂N and H₂O groups, and the shortest contact between those is H–O at 1.60 Å. Between atoms other than H it is O–N at 2.64 Å.", "No moments survive from a start with parallel spins.", "The band gap is indirect, from the zone-boundary point k = (0, 0, 0.5) to the zone-boundary point k = (0.5, −0.5, 0). The least direct gap lies at the zone-boundary point k = (0.5, 0, 0). Here k is in the reciprocal axes of the conventional cell."]}, "run_times": {"relaxation_and_ground_state": ["The learned potential PET-MAD, first guess at the structure, which DFT may not use (60 atoms): 28 s on 4 vCPUs (Intel Xeon).", "r²SCAN+rVV10 single point, 2 runs (60 atoms, 20 k-points, spin-polarised): 15 to 16 s each on 16 vCPUs.", "r²SCAN+rVV10 relaxation, 5 runs (60 atoms): from 6 s (20 k-points, 2 steps) to 38 s (20 k-points, 14 steps) on 16 vCPUs (AMD EPYC), summing to 1.8 min.", "r²SCAN+rVV10 single point with band energies, 2 runs (60 atoms, 20 k-points): 9 s (bands at 21 k-points) and 18 s (bands at 69 k-points) on 16 vCPUs (AMD EPYC).", "Together these used 46 vCPU-minutes."]}}